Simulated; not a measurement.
{"formula": "WO2", "space_group": "P4_2/mnm", "property": "electron–phonon coupling and superconductivity", "method": {"name": "An attempt at harmonic phonons and their coupling to the electrons by linear response in r²SCAN, without spin–orbit coupling", "program": "dft", "known_error": "In our tests, several metals that have been made had an imaginary phonon in PBEsol, and of the 48 that didn't, three had one in r²SCAN."}, "caution": "The crystal's structure or ground state is in some doubt; see the notes after the results.", "values": {"electron_phonon_coupling_lambda": null, "superconducting_temperature_K": null}, "structure": {"cell": {"a": 4.965, "c": 2.676}, "sites": [["W", "2a", 0, 0, 0], ["O", "4f", 0.2798, 0.2798, 0]], "relaxed_in": "r²SCAN", "starting_structure": "a calculated one from the Materials Project"}, "ground_state": {"method": "r²SCAN", "program": "dft", "energy_above_hull_meV_per_atom": 88, "magnetic_order": "none"}, "notes_on_the_results": {"notes": ["No value is given. In r²SCAN it has an imaginary harmonic phonon, of 29.0i meV at q = (0, 0, 0.5) in the reciprocal axes of the cell that is given. The crystal may distort, or be held by its atoms' own motion, or the functional may be wrong. Over the two modes of that frequency, W has 69% of the atoms' mean square displacement and O 31%. That displacement is 69% along c and 31% in the plane of a and b. Of the mean square motion between W and its nearest neighbours (O), 11% is along the bonds and the rest across them. The run stops at the first phonon past about 2.5i meV, so any that it hadn't reached may be more strongly imaginary. There were 2 runs, in which the phonons' mesh, the k-points and the Fermi surface's mesh stood for supercells of the following widths. At 13, 27 and 80 Å, some phonons came out imaginary between the calculated wavevectors. At 15, 30 and 99 Å, a calculated phonon was imaginary, at 29.0i meV. Spin–orbit coupling is left out, which may matter with W.", "The remaining notes are on the crystal's structure and ground state.", "The crystal's relaxation moved far from the starting structure.", "The crystal lies 88 meV per atom above another structure of this formula, one from the Materials Project in space group Pnma."]}, "run_times": {"this_property": ["r²SCAN single point, 2 runs (6 atoms): 4 s (160 k-points) and 8 s (1,274 k-points) on 4 vCPUs (AMD EPYC).", "r²SCAN relaxation (6 atoms, 576 k-points, 5 steps): 9 s on 4 vCPUs (AMD EPYC).", "r²SCAN relaxation (6 atoms, 1,274 k-points, 5 steps): 7 s on 16 vCPUs (AMD EPYC).", "r²SCAN DFPT electron–phonon coupling with its ground state, Boltzmann resistivity and Eliashberg equations, stopped early after an imaginary phonon, 2 runs (6 atoms): 12 min (432 k-points, 54-point q-mesh) and 33 min (360 k-points, 45-point q-mesh) on 60 vCPUs (Intel Xeon).", "Together these used 45 vCPU-hours."]}}